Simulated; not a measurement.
{"formula": "Pb2AuI7", "space_group": "P-1", "property": "Seebeck coefficient against doping and temperature", "of": {"carriers": "electrons"}, "method": {"name": "Boltzmann equation at a constant relaxation time, on HSE06's bands with spin–orbit coupling, as our own script fitted them to its levels and r²SCAN's", "program": "The DFT code and BoltzTraP2 26.3.1", "known_error": "In our tests on 16 doped crystals with gaps under 1 eV in r²SCAN, it missed 66 measured coefficients by 20 μV/K in the median, and nine in ten by under 70. Our checks add no k-points between the lines that a note describes, so a value can occasionally be off by several times what they show, above all where many bands cross near an edge, as in a supercell."}, "notes": ["Each mass is that of one parabolic band with as many electrons and the same conductivity or Seebeck coefficient. Those are of the electrons alone, and count the undoped crystal's own among them.", "While one sign of carrier conducts, the coefficient depends on how the relaxation time changes with energy, and not on its length. The second set of values has scattering in proportion to the density of states, which in doped crystals missed measurements by more, nearly always falling short, and sometimes had the wrong sign.", "The highest power factor is sought among the dopings of 10¹⁷ to 10²¹ per cm³ that give the coefficient the carriers' own sign, and leave the Fermi level within 0.5 eV of the gap.", "Doping only moves the Fermi level in the static crystal's bands, which is crude at 10²¹ per cm³. Phonon drag and polarons are left out, and whether the crystal can be so doped or so heated isn't calculated.", "The remaining notes are on the crystal's structure and ground state.", "With spin–orbit coupling a gap in r²SCAN+rVV10 is usually too narrow, so it needn't be nearer the real one than the gap without."], "caution": "Some of these results are doubtful; see the notes after them.", "structure": {"cell": {"a": 4.53, "b": 7.454, "c": 12.251, "alpha": 76.01, "beta": 84.22, "gamma": 73.19}, "sites": [["Pb", "2i", 0.3413, 0.2267, 0.6415], ["Au", "1a", 0, 0, 0], ["I", "1b", 0, 0, 0.5], ["I", "2i", 0.0197, 0.8997, 0.8045], ["I", "2i", 0.2367, 0.2904, 0.9049], ["I", "2i", 0.3007, 0.4634, 0.3629]], "relaxed_in": "r²SCAN+rVV10", "starting_structure": "a calculated one from the Open Quantum Materials Database"}, "values": {"net_doping_per_cm3": [1e+18, 1e+19, 1e+20, 1e+21], "seebeck_coefficient_microvolt_per_K": {"300 K": [-635, -437, -243, -65], "600 K": [-694, -496, -297, -95], "900 K": [-687, -515, -316, -107]}, "seebeck_coefficient_with_scattering_by_density_of_states_microvolt_per_K": {"300 K": [-586, -389, -204, -68], "600 K": [-677, -479, -284, -97], "900 K": [-684, -508, -310, -107]}, "seebeck_coefficient_by_axis_microvolt_per_K": {"best conducting": {"300 K": [-637, -439, -245, -67], "600 K": [-696, -498, -299, -96], "900 K": [-701, -517, -317, -108]}, "second": {"300 K": [-612, -414, -221, -25], "600 K": [-666, -467, -268, -67], "900 K": [-512, -493, -296, -95]}, "third": {"300 K": [-598, -399, -201, null], "600 K": [null, null, null, null], "900 K": [null, null, null, null]}}, "conductivity_over_relaxation_time_1e18_per_ohm_m_s": {"300 K": [0.038, 0.37, 3.7, 31], "600 K": [0.032, 0.32, 3.1, 27], "900 K": [0.028, 0.27, 2.7, 23]}, "conductivity_over_relaxation_time_by_axis_1e18_per_ohm_m_s": {"best conducting": {"300 K": [0.1, 1.0, 10, 89], "600 K": [0.09, 0.9, 8.9, 77], "900 K": [0.08, 0.77, 7.6, 65]}, "second": {"300 K": [0.0061, 0.06, 0.58, 3.4], "600 K": [0.0042, 0.041, 0.4, 2.7], "900 K": [0.0036, 0.031, 0.3, 2.2]}, "third": {"300 K": [0.0027, 0.026, 0.24, null], "600 K": [null, null, null, null], "900 K": [null, null, null, null]}}, "undoped_seebeck_coefficient_microvolt_per_K": {"600 K": -406, "900 K": -295}, "undoped_seebeck_coefficient_with_scattering_by_density_of_states_microvolt_per_K": {"600 K": -372, "900 K": -360}, "undoped_seebeck_coefficient_by_axis_microvolt_per_K": {"best conducting": {"600 K": -717, "900 K": -531}, "second": {"600 K": 752, "900 K": 561}, "third": {"600 K": 862, "900 K": 699}}, "undoped_conductivity_over_relaxation_time_1e18_per_ohm_m_s": {"600 K": 7.1e-05, "900 K": 0.007}, "undoped_conductivity_over_relaxation_time_by_axis_1e18_per_ohm_m_s": {"best conducting": {"600 K": 0.00017, "900 K": 0.017}, "second": {"600 K": 2.9e-05, "900 K": 0.0027}, "third": {"600 K": 1.5e-05, "900 K": 0.0016}}, "undoped_carriers_of_each_sign_per_cm3": {"600 K": 1500000000000000.0, "900 K": 1.8e+17}, "fermi_level_above_the_conduction_band_bottom_eV": {"300 K": [-0.12, -0.06, 0.0, 0.11], "600 K": [-0.31, -0.19, -0.06, 0.1], "900 K": [-0.5, -0.32, -0.14, 0.08]}, "conductivity_mass_in_electron_masses": {"300 K": [0.75, 0.75, 0.77, 0.91], "600 K": [0.88, 0.88, 0.9, 1.1], "900 K": [1.0, 1.0, 1.1, 1.2]}, "seebeck_mass_in_electron_masses": {"300 K": [3.0, 3.0, 3.0, 2.2], "600 K": [2.4, 2.4, 2.3, 1.7], "900 K": [1.8, 1.8, 1.8, 1.3]}, "highest_power_factor_over_relaxation_time_1e10_W_per_m_K2_s": {"300 K": 26, "600 K": 38, "900 K": 38}, "doping_at_that_power_factor_per_cm3": {"300 K": 3e+20, "600 K": 4e+20, "900 K": 4e+20}, "seebeck_coefficient_at_that_power_factor_microvolt_per_K": {"300 K": -164, "600 K": -188, "900 K": -194}, "gap_of_these_bands_eV": 1.29}, "ground_state": {"method": "r²SCAN+rVV10", "program": "dft", "energy_above_hull_meV_per_atom": 0, "magnetic_order": "none"}, "notes_on_the_results": {"notes": ["The bands are r²SCAN's, corrected by a fit to HSE06's own levels at 52 k-points. Near the edges the fit misses a point that is left out of it by about 8 meV, on average.", "The bands have a gap of 1.29 eV, against a gap of 0.89 eV in r²SCAN with spin–orbit coupling.", "Within 0.3 eV of their bottom, the conduction bands have minima at the zone-boundary point k = (0.5, 0.5, 0) (one valley). Here k is in the reciprocal axes of the conventional cell. Valleys with a barrier of under 15 meV between them count as one. Where two bands cross, the interpolation can make the crossing look like a valley.", "The sums count the calculated bands' states within 1.2 eV of the band edges, with BoltzTraP2's limit on the Fermi function's argument (fd._FD_XMAX) set to 60. For the second set, our script finds the mean squared velocity at each energy in bins of 0.005 meV, on up to eight randomly shifted k-meshes.", "BoltzTraP2 interpolated the bands from 2,104 k-points that symmetry leaves distinct, and misses further points near the edges by about 1 meV. The crystal's lattice planes lie up to 11.9 Å apart, so each k-point near a band edge was put on a line of 12 across the zone, at right angles to those planes. As a check, the sums were repeated with lines of half as many, and with a Fourier series that is smoother from one line to the next, each time with other random shifts. That changes the given tables of Seebeck coefficients and conductivities by 2% or less, with a coefficient's size taken as at least 86 μV/K and at most 500. The values along an axis are null wherever it conducts under 2% as well as the best, since the fit's errors of a few meV can exceed the bands' own dispersion along it.", "The undoped crystal's own electrons and holes change the coefficient by 10 μV/K or more up to 10¹⁸ per cm³ at 900 K, and the second set's often at heavier doping and lower temperature too. Those values hang on the gap, and on giving electrons and holes the same relaxation time.", "The undoped values hang on the gap, and the coefficient above all on the assumption that electrons and holes have the same relaxation time. At 600 K they hold only for a perfect crystal, since a real one's defects can outnumber so few carriers. At 300 K so few carriers cross the gap that they aren't given.", "The values without an axis are for grains of all orientations side by side. In so low a symmetry the axes are the conductivity's principal ones, which are found anew at each doping and temperature. It can conduct under 5% as well along the second and along the third as it does at best, so the coefficient there is of little use, and a few carriers of the other sign can set it.", "The remaining notes are on the crystal's structure and ground state.", "In our tests on compounds of Rh, Ir, Pd, Pt or Au with oxygen or a halogen, so narrow a gap in r²SCAN+rVV10 was typically 45 to 65% narrower than HSE06's, which may itself be too wide."]}, "run_times": {"this_property": ["r²SCAN single point (10 atoms, 30 k-points): 17 s on 4 vCPUs (AMD EPYC).", "r²SCAN single point (10 atoms, 120 k-points): 14 s on 16 vCPUs (AMD EPYC).", "r²SCAN single point with band energies, 2 runs (10 atoms, 30 k-points): 16 s (bands at 98 k-points) and 21 s (bands at 131 k-points) on 16 vCPUs (AMD EPYC).", "r²SCAN+SOC single point with band energies, 11 runs (10 atoms, 30 k-points): from 12 s (bands at 10 k-points) to 84 s (bands at 77 k-points) on 16 vCPUs, summing to 8.7 min.", "Gaussian-process model of a hybrid's correction to the bands, 4 runs: 4 to 8 s each on 4 vCPUs (AMD EPYC), summing to 22 s.", "HSE06+SOC single point with band energies, 6 runs (10 atoms, 16 k-points, light settings): from 92 s (bands at 9 k-points) to 2.6 min (bands at 6 k-points) on 32 vCPUs (Intel Xeon), summing to 12 min.", "r²SCAN+SOC single point with band energies, 16 runs (10 atoms, 30 k-points): from 75 s (bands at 94 k-points) to 3.1 min (bands at 95 k-points) on 16 vCPUs (Intel Xeon), summing to 30 min.", "BoltzTraP2, band interpolation and Boltzmann transport, 3 runs (10 atoms, 9 bands): from 46 s (1,759 irreducible k-points) to 56 s (2,104 irreducible k-points) on 4 vCPUs (AMD EPYC), summing to 2.6 min.", "BoltzTraP2, band interpolation and search for valleys (10 atoms, 9 bands, 605 irreducible k-points): 13 s on 4 vCPUs (AMD EPYC).", "Together these used 17 vCPU-hours."]}}